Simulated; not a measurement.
{"formula": "Na2CrSe3", "space_group": "C2/m", "property": "magnetic ground state among collinear orders", "method": {"name": "r²SCAN", "program": "dft", "known_error": "On metals of V to Ni other than oxides and halides in our tests, it told rightly whether a magnet has a net moment or is an antiferromagnet in 82 of 96, made strong magnets' net moments 14% too large on average, and gave moments to 13 of 22 that have no magnetic order. Its competing phases and elements may have used any of our builds. Put on one zero, their energies agreed within 0.13 meV per atom in nine of ten, but about one magnetic run in fifty ended in another state."}, "notes": ["The moments are spins alone, and a site's is that within a sphere whose radius is about 0.4 of its atom's shortest bond.", "A label such as Se1 counts that element's sites, in the structure's order.", "The polarisation is averaged over about 0.1 eV.", "Moments that are too large can reverse the polarisation's sign, as they do in iron.", "In our tests r²SCAN made most magnetic metals' net moments too large, a few by over half. A weak moment can be several times too large, and even a large one may not be real.", "Without a U, r²SCAN can turn an insulating sulfide or selenide with moments into a metal, as r²SCAN did GaV₄S₈ in our tests, though most such metals had no gap in HSE06 either."], "caution": "Some of these results are doubtful; see the notes after them.", "structure": {"cell": {"a": 6.63, "b": 11.534, "c": 7.223, "beta": 108.31}, "sites": [["Na", "2a", 0, 0, 0], ["Na", "2d", 0, 0.5, 0.5], ["Na", "4g", 0, 0.3467, 0], ["Cr", "4h", 0, 0.1678, 0.5], ["Se", "4i", 0.1987, 0, 0.7092], ["Se", "8j", 0.2414, 0.1873, 0.2888]], "relaxed_in": "r²SCAN", "starting_structure": "a calculated one from the Alexandria database"}, "values": {"magnetic_order": "ferromagnetic", "kind_of_order_is_decided_in_this_method": true, "net_moment_μB_per_formula_unit": 2.06, "magnetisation_T": 0.18, "site_moments_μB": {"Cr": 2.78, "Se1": -0.21, "Se2": -0.23}, "spin_polarisation_at_fermi_level_percent": 58, "list_of_orders": [{"order": "parallel spins", "energy_meV_per_magnetic_atom": 0}, {"order": "spins opposed in none of the Cr–Cr pairs at 3.82 Å, none at 3.87 Å and half at 7.19 Å", "energy_meV_per_magnetic_atom": 10.5}, {"order": "spins opposed in none of the Cr–Cr pairs at 3.82 Å, none at 3.87 Å and all at 7.19 Å", "energy_meV_per_magnetic_atom": 17.4}, {"order": "spins opposed in none of the Cr–Cr pairs at 3.82 Å, all at 3.87 Å and none at 7.19 Å", "energy_meV_per_magnetic_atom": 73}, {"order": "spins opposed in all of the Cr–Cr pairs at 3.82 Å, all at 3.87 Å and all at 7.19 Å", "energy_meV_per_magnetic_atom": 97}]}, "ground_state": {"method": "r²SCAN", "program": "dft", "energy_above_hull_meV_per_atom": 100}, "notes_on_the_results": {"notes": ["By their coarse meshes of k-points, the list's energies can be several meV off.", "This is the lowest state found from 14 collinear starts. The list's distances and energies, per Cr, are from rougher runs with fewer k-points, on the structure relaxed from parallel spins. With the two compared states relaxed and with the full k-points, the best other state of short period (spins opposed in none of the pairs at 3.82 Å, none at 3.87 Å and all at 7.19 Å) lies 14.1 meV per Cr higher. An order that turns over less often, as with two layers up and two down, or unevenly, as with one spin in four, lies closer to parallel spins, at +7.3 meV per Cr with the full k-points, but isn't counted as the best other state. The list leaves out further states, from +79 up.", "It isn't a half-metal: the minority spin has a gap of 2.30 eV, but the Fermi level lies 0.12 eV below it."]}}